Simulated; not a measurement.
{"formula": "LaFeCuC", "space_group": "P4/nmm", "property": "magnetic ground state among collinear orders", "method": {"name": "r²SCAN", "program": "dft", "known_error": "On metals of V to Ni other than oxides and halides in our tests, it told rightly whether a magnet has a net moment or is an antiferromagnet in 82 of 96, made strong magnets' net moments 14% too large on average, and gave moments to 13 of 22 that have no magnetic order. Its competing phases and elements may have used any of our builds. Put on one zero, their energies agreed within 0.13 meV per atom in nine of ten, but about one magnetic run in fifty ended in another state."}, "notes": ["The moments are spins alone, and a site's is that within a sphere whose radius is about 0.4 of its atom's shortest bond.", "r²SCAN puts the magnetic metals Cr, Fe and Co too low in energy beside many of their compounds, so one that has been made can seem unstable, most of all where that element is among its competing phases.", "Plain r²SCAN's moments in the antiferromagnetic metals that we tested were about right where the measured ones are large, but 1 to 2 μB too high where those are about 2 μB or less. Plain r²SCAN also gives moments, small or large, to many metals that have no magnetic order."], "caution": "Some of these results are doubtful; see the notes after them.", "values": {"magnetic_order": "antiferromagnetic", "kind_of_order_is_decided_in_this_method": true, "net_moment_μB_per_formula_unit": 0.0, "site_moments_μB": {"Fe": [1.36, -1.36]}, "list_of_orders": [{"order": "spins opposed in half of the Fe–Fe pairs at 2.40 Å and none at 10.52 Å", "energy_meV_per_magnetic_atom": -23}, {"order": "spins opposed in half of the Fe–Fe pairs at 2.40 Å and half at 10.52 Å", "energy_meV_per_magnetic_atom": -21}, {"order": "the ground state's order (spins opposed in half of the Fe–Fe pairs at 2.40 Å and all at 10.52 Å)", "energy_meV_per_magnetic_atom": -20}, {"order": "spins opposed in 1/4 of the Fe–Fe pairs at 2.40 Å and all at 10.52 Å (0.9 μB on Fe)", "energy_meV_per_magnetic_atom": -1.4}, {"order": "parallel spins (0.8 μB on Fe)", "energy_meV_per_magnetic_atom": 0}]}, "structure": {"origin_choice": 2, "cell": {"a": 3.408, "c": 10.468}, "sites": [["La", "2c", 0.25, 0.25, 0.2435], ["Fe", "2a", 0.75, 0.25, 0], ["Cu", "2b", 0.75, 0.25, 0.5], ["C", "2c", 0.25, 0.25, 0.9006]], "relaxed_in": "r²SCAN", "starting_structure": "a calculated one from the Alexandria database"}, "ground_state": {"method": "r²SCAN", "program": "dft", "energy_above_hull_meV_per_atom": 161}, "notes_on_the_results": {"notes": ["By their coarse meshes of k-points, the list's energies can be several meV off.", "Spins are opposed in half of the Fe–Fe pairs at 2.41 Å and in all at 3.41 Å. The spins form alternating (111) layers, 2.3 Å apart.", "This is the lowest state found from 18 collinear starts. The list's distances and energies, per Fe, are from rougher runs with fewer k-points, on the structure relaxed from parallel spins. With the two compared states relaxed and with the full k-points, this state lies 36 meV per Fe below parallel spins. The order that is lowest in the list ends 0.4 meV per Fe above this one. The list leaves out further states, from +1.0 up.", "In its magnetic order, a distortion strains the crystal by up to 1.0%, which is averaged out in the structure that is given."]}}